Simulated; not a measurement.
{"formula": "Ta5Si3", "space_group": "I4/mcm", "property": "Raman spectrum", "method": {"name": "harmonic modes at Γ, from force constants by perturbation theory in r²SCAN", "program": "The DFT code, with our own scripts for the modes and their symmetries", "known_error": "In our tests on 8 metals, half of 23 measured Raman lines were met within 2.1%, but three were 13 to 15% off."}, "notes": ["Only a few kinds of bond are examined in naming a mode's motion, so it may also stretch others.", "The lines' areas aren't calculated.", "The k-points can move a metal's low modes far: in our tests a denser mesh raised one by half in one metal, and made a large imaginary one real in another.", "The values leave out spin–orbit coupling.", "The remaining notes are on the crystal's structure and ground state.", "A real form can lie above another if it is made at high pressure or temperature. DFT can also misrank two forms, as r²SCAN puts rutile above anatase, and hcp Co above bcc."], "caution": "Some of these results are doubtful; see the notes after them.", "structure": {"cell": {"a": 9.957, "c": 5.094}, "sites": [["Ta", "4b", 0, 0.5, 0.25], ["Ta", "16k", 0.0751, 0.2198, 0], ["Si", "4a", 0, 0, 0.25], ["Si", "8h", 0.1653, 0.6653, 0]], "relaxed_in": "r²SCAN", "starting_structure": "a measured one from the Crystallography Open Database"}, "values": {"lines_allowed_by_symmetry": 15, "strongest_line_cm-1": null, "strongest_line_percent_of_area": null, "strongest_line_efficiency_1e-9_per_cm_per_sr": null, "total_efficiency_1e-9_per_cm_per_sr": null, "lines": [{"frequency_cm-1": 91, "symmetry": "Eg", "kinetic_energy_and_motion": "Ta 95%"}, {"frequency_cm-1": 104, "symmetry": "B1g", "kinetic_energy_and_motion": "Ta 93%"}, {"frequency_cm-1": 120, "symmetry": "Eg", "kinetic_energy_and_motion": "Ta 94%"}, {"frequency_cm-1": 144, "symmetry": "Eg", "kinetic_energy_and_motion": "Ta 96%"}, {"frequency_cm-1": 145, "symmetry": "A1g", "kinetic_energy_and_motion": "Ta 97%"}, {"frequency_cm-1": 146, "symmetry": "B2g", "kinetic_energy_and_motion": "Ta 100%"}, {"frequency_cm-1": 148, "symmetry": "B1g", "kinetic_energy_and_motion": "Ta 98%"}, {"frequency_cm-1": 164, "symmetry": "B2g", "kinetic_energy_and_motion": "Ta 99%"}, {"frequency_cm-1": 167, "symmetry": "A1g", "kinetic_energy_and_motion": "Ta 99%"}, {"frequency_cm-1": 240, "symmetry": "Eg", "kinetic_energy_and_motion": "Si 87%; stretches Ta–Si"}, {"frequency_cm-1": 267, "symmetry": "B2g", "kinetic_energy_and_motion": "Ta 94%"}, {"frequency_cm-1": 373, "symmetry": "B1g", "kinetic_energy_and_motion": "Si 92%; stretches Ta–Si"}, {"frequency_cm-1": 395, "symmetry": "Eg", "kinetic_energy_and_motion": "Si 97%; stretches Ta–Si"}, {"frequency_cm-1": 401, "symmetry": "B2g", "kinetic_energy_and_motion": "Si 93%; stretches Ta–Si"}, {"frequency_cm-1": 406, "symmetry": "A1g", "kinetic_energy_and_motion": "Si 96%; stretches Ta–Si"}], "optical_modes_by_where_symmetry_allows_them": {"Raman": "3A1g + 3B1g + 4B2g + 5Eg", "infrared": "3A2u + 7Eu", "neither Raman nor infrared": "A1u + 4A2g + 2B1u + B2u"}}, "ground_state": {"method": "r²SCAN", "program": "dft", "energy_above_hull_meV_per_atom": 53, "magnetic_order": "none"}, "notes_on_the_results": {"notes": ["In r²SCAN the crystal has no gap, so any laser would be in resonance.", "A separate calculation of its harmonic spectrum, by frozen waves, found no imaginary mode at its own wavevectors.", "The remaining notes are on the crystal's structure and ground state.", "The crystal lies 53 meV per atom above another structure of this formula, a measured one (COD 1528331) in space group I4/mcm too but with its atoms arranged differently.", "Spin–orbit coupling takes the ground state's density of states at the Fermi level from 0.42 to 0.33 per eV per atom."]}, "run_times": {"this_property": ["r²SCAN DFPT Γ-point phonons with their ground state (16 atoms, 360 k-points): 17 min on 16 vCPUs (AMD EPYC)."]}}